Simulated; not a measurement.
{"formula": "Ti4C3N", "space_group": "Pm-3m", "property": "optical response and colour of a metal", "method": {"name": "r²SCAN", "program": "dft", "known_error": "In our tests on 21 metals, its reflectance near 633 nm missed the measured one by 4 percentage points in the median, but by 19 to 28 in copper, TiN and AuAl₂, and in an earlier test by 38 in VN."}, "notes": ["The spectrum is that of independent particles, without local fields or spin–orbit coupling. The free electrons' damping isn't calculated, but taken as 0.1 eV. The transitions between bands are smeared by 0.1 eV, and their lifetimes, which would smooth peaks and dips, are left out.", "A reflectance is a flat surface's at normal incidence, and the colour is that of its mirror reflection in daylight. They and ε are means over polarisations. The film is free-standing and has that mean ε, and the sunlight is AM1.5G. The sphere is far smaller than the wavelength, and a value for a range is a mean over photon energy.", "The lowest plasmon is taken as the first energy at which ε₁ rises through zero with an ε₂ under 2, or under 5 if that zero is sharp. The strongest peak of energy loss can lie far higher. Over 8 eV ε₁ often grazes zero, so the plasmon can be many eV wide, and another zero could have counted. Its energy hasn't been tested against measurement."], "structure": {"cell": {"a": 4.301}, "sites": [["Ti", "1a", 0, 0, 0], ["Ti", "3c", 0, 0.5, 0.5], ["C", "3d", 0.5, 0, 0], ["N", "1b", 0.5, 0.5, 0.5]], "relaxed_in": "r²SCAN", "starting_structure": "a calculated one from the Alexandria database"}, "values": {"unscreened_plasma_energy_of_free_electrons_eV": 4.82, "lowest_plasmon_eV": 12.13, "interband_onset_eV": null, "reflectance_percent": {"450 nm": 46, "550 nm": 40, "633 nm": 39, "650 nm": 39}, "permittivity_at_633_nm": {"ε1": 7.4, "ε2": 12}, "interband_ε2": {"0.5 eV": 40, "0.75 eV": 17, "1 eV": 10, "1.25 eV": 9.0, "1.5 eV": 11, "2 eV": 11, "3 eV": 17, "5 eV": 11}, "colour_CIELAB": {"L*": 69, "a*": 2, "b*": -6, "C*": 6}, "sunlight_absorbed_by_an_opaque_piece_percent": 52, "daylight_through_a_10_nm_film_percent": 34, "absorption_of_a_small_sphere_in_water_um2_per_um3": {"400 to 700 nm": 11, "700 to 1350 nm": 9.1}, "mean_interband_ε2_from_800_to_2500_nm": 16}, "ground_state": {"method": "r²SCAN", "program": "dft", "energy_above_hull_meV_per_atom": 0, "magnetic_order": "none"}, "notes_on_the_results": {"notes": ["The mean ε₁ first rises through zero at 1.25 eV, but with an ε₂ of 10 that is too damped to count as a plasmon. The lowest zero that is sharp, or has little loss, is the plasmon at 12.13 eV.", "Up to 8 eV, the mean ε₂ of the transitions between bands has local peaks of 41 at 0.5 eV and 18 at 2.9 eV. It is already over 1 at 0.3 eV, the lowest energy that is looked at, so no onset is given. A clear window, in which it stays under 1 just above the plasmon, is looked for only where the plasmon lies under 5 eV.", "Between 0.5 and 5 eV, a small sphere of it in water absorbs with its most prominent peak at 1.20 eV, where its cross-section for each volume is 12 μm² per μm³ and ε is −1.8 + 10i. By 5 eV that cross-section has risen further, to 40. The sphere's plasmon needs ε₁ near −3.5 and a small ε₂."]}, "run_times": {"this_property": ["r²SCAN single point with independent-particle optics (8 atoms, 686 k-points, 48 empty bands): 2.1 min on 4 vCPUs (AMD EPYC)."]}}